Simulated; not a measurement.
{"formula": "SnGe2O6", "space_group": "C2/c", "property": "elastic stiffness", "method": {"name": "r²SCAN, from the stresses under strains of about 1% with the atoms relaxed, at 0 K", "program": "dft", "known_error": "In our tests of r²SCAN on semiconductors and insulators without moments, the bulk modulus was typically 6% from the measured one (167 crystals), and the shear modulus 4%, mostly too high (57)."}, "notes": ["The constants are the independent ones, in Voigt's notation, with x along a and y in the plane of a and b.", "The first three moduli are a polycrystal's, as Hill's means of Reuss's and Voigt's bounds, and they give the sound speeds and the Debye temperature. The hydrostatic bulk modulus is a single crystal's, in the limit of zero pressure. The minimum conductivity is Cahill's estimate of what vibrations alone would carry in the same solid fully disordered, at high temperature, and isn't the crystal's.", "An elastically stable crystal can still have unstable vibrations.", "The values leave out spin–orbit coupling.", "The remaining notes are on the crystal's structure and ground state.", "The gap in r²SCAN is typically 20 to 30% too narrow, by our tests."], "values": {"bulk_modulus_GPa": 77.7, "shear_modulus_GPa": 50.4, "young_modulus_GPa": 124, "poisson_ratio": 0.23, "elastically_stable": true, "elastic_constants_GPa": {"C11": 138, "C12": 57.0, "C13": 19.4, "C22": 147, "C23": 55.4, "C33": 158, "C44": 41.8, "C55": 48.0, "C66": 65.7, "C15": 0.5, "C25": -3.0, "C35": -3.6, "C46": -2.6}, "density_g_per_cm3": 5.0, "hydrostatic_bulk_modulus_GPa": 77.0, "bulk_modulus_bounds_GPa": [77.0, 78.4], "shear_modulus_bounds_GPa": [49.1, 51.8], "universal_anisotropy_index": 0.3, "bulk_over_shear_modulus": 1.54, "young_moduli_along_x_y_z_GPa": [116, 108, 137], "linear_compressibilities_along_x_y_z_per_TPa": [5.36, 3.0, 4.64], "longitudinal_sound_speed_km_per_s": 5.38, "transverse_sound_speed_km_per_s": 3.18, "mean_sound_speed_km_per_s": 3.52, "debye_temperature_K": 442, "minimum_lattice_thermal_conductivity_W_per_m_K": 1.2}, "structure": {"cell": {"a": 9.994, "b": 9.06, "c": 5.605, "beta": 109.53}, "sites": [["Sn", "4e", 0, 0.1014, 0.25], ["Ge", "8f", 0.1979, 0.4127, 0.2429], ["O", "8f", 0.1125, 0.07, 0.6367], ["O", "8f", 0.1306, 0.4908, 0.4617], ["O", "8f", 0.1507, 0.2291, 0.2036]], "relaxed_in": "r²SCAN", "starting_structure": "a calculated one from the Materials Project"}, "ground_state": {"method": "r²SCAN", "program": "dft", "energy_above_hull_meV_per_atom": 78, "magnetic_order": "none"}, "run_times": {"this_property": ["r²SCAN relaxation in a fixed cell for the elastic constants, 8 runs (18 atoms, 75 k-points): from 21 s (3 steps) to 1.7 min (6 steps) on 4 vCPUs, summing to 6.4 min.", "r²SCAN relaxation in a fixed cell for the elastic constants (18 atoms, 75 k-points, 6 steps): 30 s on 16 vCPUs (Intel Xeon).", "Together these used 34 vCPU-minutes."]}}